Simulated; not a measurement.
{"formula": "CoVAsO6", "space_group": "P-31c", "property": "band gap and magnetic moments under pressure", "method": {"name": "r²SCAN+U (U = 2.3 eV on Co and 1 eV on V), from cells of slightly less and more volume with the shape and atoms relaxed, at 0 K", "program": "dft", "known_error": "In our tests of r²SCAN on nine mostly stiff crystals without moments, the gap's dE/d ln V was on average 1.0 eV from the measured one and its dE/dP 7 meV per GPa, though a soft crystal's error per GPa can be many times that, and those tests say nothing of a magnet's slopes."}, "notes": ["The remaining notes are on the crystal's structure and ground state.", "In our tests on oxides, the gap in r²SCAN with a U missed measured ones by 0.5 eV on average, and was about as often too wide as too narrow.", "r²SCAN+U can choose the wrong magnetic order, or give one to a crystal that really has none."], "values": {"gap_slope_with_pressure_meV_per_GPa": -19.4, "gap_slope_with_log_volume_eV": 2.88, "least_direct_gap_slope_with_log_volume_eV": 3.48, "log_moment_slope_with_log_volume": 0.06, "hydrostatic_bulk_modulus_GPa": 148}, "structure": {"cell": {"a": 4.847, "c": 8.873}, "sites": [["Co", "2b", 0, 0, 0], ["V", "2c", "1/3", "2/3", 0.25], ["As", "2d", "2/3", "1/3", 0.25], ["O", "12i", 0.0071, 0.3657, 0.6365]], "relaxed_in": "r²SCAN+U (U = 2.3 eV on Co and 1 eV on V)", "starting_structure": "a calculated one from the Alexandria database"}, "ground_state": {"method": "r²SCAN+U", "program": "dft", "energy_above_hull_meV_per_atom": 72, "band_gap_eV": 1.43, "magnetic_order": "antiferromagnetic"}, "notes_on_the_results": {"notes": ["With 2% less and more volume (steps of 0.02 in ln V), and the shape and atoms relaxed, in the same magnetic order, the pressure changes by +3.12 and −2.82 GPa, which is a bulk modulus of 148 GPa. Each 1% of volume changes a by 0.20% and c by 0.60%.", "The r²SCAN+U gap changes by −57 meV when squeezed and by +58 meV when stretched, so dE/d ln V is 2.88 eV and dE/dP is −19.4 meV per GPa.", "The least direct gap changes by −67 meV when squeezed and by +72 meV when stretched, so its dE/d ln V is 3.48 eV and its dE/dP is −23.4 meV per GPa.", "The integral of the spin density's size, which is 0.33 μB per atom, changes by −0.13% when squeezed and by +0.11% when stretched, so d ln m/d ln V is 0.06."]}, "run_times": {"this_property": ["r²SCAN+U relaxation in a fixed cell, 5 runs (18 atoms, 320 k-points, spin-polarised): from 15 s (2 steps) to 51 s (3 steps) on 16 vCPUs, summing to 3.1 min.", "r²SCAN+U single point with band energies, 3 runs (18 atoms, 320 k-points, bands at 30 k-points, spin-polarised): 22 to 68 s each on 16 vCPUs (Intel Xeon), summing to 2.2 min.", "Together these used 85 vCPU-minutes."]}}